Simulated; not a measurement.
{"formula": "Ni0.25Fe0.75WO4", "space_group": "P2/c", "property": "random alloy", "of": {"alloy": "Ni1-xFexWO4", "x": 0.75}, "method": {"name": "r²SCAN+U (U = 2.5 eV on Fe, 2.4 eV on Ni and 3 eV on W) on a special quasirandom cell of 96 atoms, at 0 K and without the entropy of mixing; the gap is HSE06's without spin–orbit coupling, from that cell's highest filled level to its lowest empty one", "program": "The DFT code, and icet 4.0 for the arrangement", "known_error": "In our tests on 44 magnetic insulators of 3d metals, HSE06 missed the measured gap, mostly an edge of absorption, by 0.7 eV on average, and was usually too wide."}, "notes": ["Those differ slightly, which adds to the error of any difference between the runs, and can by itself fail a check.", "The gap is that of one small arrangement, whose outermost levels may lie on a few atoms, so it can differ in a larger cell.", "In our tests two codes' mixing energies differed by up to 1.3 meV per atom, which here would be 0.04 eV in the interaction parameter.", "r²SCAN+U can choose the wrong magnetic order for an end member, or give one to a crystal that really has none.", "The cell holds only 4 Ni atoms, so it is a rough stand-in for a random alloy.", "The distances are means over each shared site's 6 nearest atoms.", "The formation energy is relative to Fe's fitted energy, Ni's fitted energy, W's fitted energy and O₂'s fitted energy."], "structure": {"cell": {"a": 4.709, "b": 5.708, "c": 4.96, "beta": 89.86}, "sites": [[{"Ni": 0.25, "Fe": 0.75}, "2e", 0, 0.1669, 0.25], ["W", "2f", 0.5, 0.6802, 0.25], ["O", "4g", 0.2452, 0.1242, 0.6034], ["O", "4g", 0.2855, 0.3932, 0.0664]], "relaxed_in": "r²SCAN+U", "starting_structure": "one between the relaxed NiWO4 and FeWO4, both begun in the structure of NiWO4, which is a measured one from the Crystallography Open Database"}, "values": {"band_gap_eV": 2.26, "mixing_energy_meV_per_atom": 0.3, "interaction_parameter_eV_per_shared_site": 0.009, "formation_energy_eV_per_atom": -2.015, "net_spin_moment_μB_per_atom": 0.0, "mean_sizes_of_spin_moments_in_atomic_spheres_μB": {"Fe": 3.43, "Ni": 1.71}, "density_g_per_cm3": 7.58, "volume_Å3_per_atom": 11.11, "volume_above_vegards_law_percent": -0.2, "mean_nearest_neighbour_distances_Å": {"Ni–O": 2.08, "Fe–O": 2.12}}, "ground_state": {"method": "r²SCAN+U", "program": "dft", "energy_above_hull_meV_per_atom": 2}, "notes_on_the_results": {"notes": ["The cell's spins were started in the antiferromagnetic order that was found for FeWO4, with its ions' orbitals filled as in the end members. No other start was tried, so a lower state may exist, and a real alloy's spins may be disordered. The mixing energy is taken from each end member's own lowest state, which for NiWO4 is antiferromagnetic.", "The structure is the supercell's average, in NiWO4's symmetry, and the atoms lie up to 0.08 Å from its sites. A learned potential took the relaxation's first steps, and DFT finished it."]}, "run_times": {"this_property": ["r²SCAN+U single point, 32 runs: from 8 s (12 atoms, 72 k-points, light settings) to 84 s (24 atoms, 150 k-points, spin-polarised) on 4 vCPUs, summing to 11 min.", "r²SCAN+U single point, 13 runs (spin-polarised): from 7 s (24 atoms, 36 k-points, light settings) to 34 s (24 atoms, 150 k-points) on 16 vCPUs (AMD EPYC), summing to 2.7 min.", "r²SCAN+U single point (96 atoms, 4×4×4 k-mesh, spin-polarised): 12 min on 32 vCPUs (AMD EPYC).", "r²SCAN+U relaxation (12 atoms, 72 k-points, spin-polarised, 7 steps): 41 s on 4 vCPUs (Intel Xeon Platinum 8488C).", "r²SCAN+U relaxation, 2 runs (spin-polarised): 14 s (12 atoms, 72 k-points, 8 steps) and 4.7 min (96 atoms, 8 k-points, 4 steps) on 16 vCPUs (AMD EPYC).", "r²SCAN+U single point with band energies, 3 runs (24 atoms, spin-polarised): from 61 s (150 k-points, bands at 26 k-points) to 69 s (24 k-points, bands at 15 k-points) on 4 vCPUs, summing to 3.3 min.", "r²SCAN+U single point with band energies, 2 runs (24 atoms, 150 k-points, spin-polarised): 44 s (bands at 95 k-points) and 45 s (bands at 38 k-points) on 16 vCPUs (AMD EPYC).", "r²SCAN+U single point with band energies, 2 runs (96 atoms, 4×4×4 k-mesh, spin-polarised): 14 min (bands at 24 k-points) and 15 min (bands at 36 k-points) on 32 vCPUs (AMD EPYC).", "r²SCAN+U+SOC single point with band energies (24 atoms, 24 k-points, bands at 15 k-points): 99 s on 16 vCPUs (AMD EPYC).", "The learned potential PET-OMat, first guess at the structure, which DFT may not use (12 atoms): 9 s on 4 vCPUs (AMD EPYC).", "r²SCAN+U search for the lowest filling of the orbitals, 2 runs (spin-polarised, light settings): 19 s (24 atoms, 12 k-points) and 54 s (12 atoms, 3×3×3 k-mesh) on 4 vCPUs (AMD EPYC).", "The learned potential PET-OMat, relaxations of the shaken end members, with the choice of their supercell (96 atoms): 53 s on 4 vCPUs (AMD EPYC).", "icet and the learned potential PET-OMat, search for a special quasirandom structure, and its relaxation to start DFT from (96 atoms): 41 s on 4 vCPUs (AMD EPYC).", "r²SCAN+U relaxation, unconverged (96 atoms, 8 k-points, spin-polarised, 6 steps): 16 min on 16 vCPUs (AMD EPYC).", "HSE06 single point with band energies (96 atoms, 8 k-points, bands at 2 k-points, spin-polarised): 14 min on 32 vCPUs (AMD EPYC).", "PBEsol+U single point (96 atoms, 8 k-points, spin-polarised): 95 s on 16 vCPUs (AMD EPYC).", "PBEsol+U search for the lowest filling of the orbitals, with its SCF unconverged (96 atoms, 8 k-points, spin-polarised, light settings): 11 min on 16 vCPUs (AMD EPYC).", "HSE06 single point with band energies (96 atoms, 8 k-points, bands at 2 k-points, spin-polarised): 2.9 h on 32 vCPUs (AMD EPYC).", "Together these used 133 vCPU-hours.", "Of these, the runs added for a random alloy's supercell (methods run: r²SCAN+U, a learned potential, HSE06, PBEsol+U) used 133 vCPU-hours.", "A calculation may also rest on runs that weren't added for it.", "Its runs, timed or not, include those on its pure end members."]}}